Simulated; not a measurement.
{"formula": "LiFeAs2O7", "space_group": "C2", "property": "lattice thermal conductivity", "of": {"temperature_K": 600}, "method": {"name": "the phonons' Boltzmann equation by relaxation times, with three-phonon and isotope scattering but none by spins, and wave-like tunnelling between branches, on forces from r²SCAN+U", "program": "The DFT code and phono3py 4.13, with our own scripts for the force constants", "known_error": "In our tests near 300 K, some in PBEsol, crystals that were too anharmonic for this method or had imaginary modes came out at 0.3 to 4 times the measured value."}, "notes": ["The crystal is taken as perfectly ordered, and any mixing of its elements on one kind of site, as in a solid solution, would usually lower the conductivity, and greatly if their masses differ widely.", "The forces are those of the antiferromagnetic state that was calculated, at 0 K. Heat that the spins carry is left out, and so is their scattering of phonons. That scattering would lower the lattice's part, above all where the spins are disordered. In our test at 300 K, MnF₂, MnO and MnTe, and NiO and Fe₂O₃ with a U, came out at 0.7 to 1.4 times their measured conductivities, but Cr₂O₃ at 3.4 times.", "An element's sites are numbered in the order in which the structure lists them.", "Wavevectors q are in the reciprocal axes of the conventional cell.", "The remaining notes are on the crystal's structure and ground state.", "In our tests on oxides, the gap in r²SCAN with a U missed measured ones by 0.5 eV on average, and was about as often too wide as too narrow.", "r²SCAN+U can choose the wrong magnetic order, or give one to a crystal that really has none."], "caution": "Some of these results are doubtful; see the notes after them.", "structure": {"cell": {"a": 6.698, "b": 8.316, "c": 4.759, "beta": 104.14}, "sites": [["Li", "2a", 0, 0, 0], ["Fe", "2a", 0, 0.6231, 0], ["As", "4c", 0.2164, 0.2864, 0.4078], ["O", "2b", 0, 0.2065, 0.5], ["O", "4c", 0.1073, 0.8063, 0.2759], ["O", "4c", 0.169, 0.4666, 0.2564], ["O", "4c", 0.251, 0.6429, 0.8251]], "relaxed_in": "r²SCAN+U (U = 2.5 eV on Fe)", "starting_structure": "a calculated one from the Materials Project"}, "values": {"conductivity_W_per_m_K": null}, "ground_state": {"method": "r²SCAN+U", "program": "dft", "energy_above_hull_meV_per_atom": 0, "magnetic_order": "antiferromagnetic"}, "notes_on_the_results": {"notes": ["The conductivity isn't settled, since the fitted force constants give imaginary phonons, among them a long sound wave of 18i cm⁻¹ at q = (0, 1/6, 0) (in the Brillouin zone of C2), with 42% of its kinetic energy on O (15% on O3 and 11% on O2), 26% on Li and 22% on As, so the crystal may be unstable at 0 K in this method, though the error from the fit or the k-points can be as large in a soft mode.", "With the imaginary modes simply left out, phono3py gives 1.6 W/(m K) at 600 K, as a mean over directions, with principal values from 1.3 to 1.9. That is by relaxation times and tunnelling, and without four-phonon scattering. It may be far off, and counts as no value. In our test in DFT, five real crystals with modes of up to 110i cm⁻¹ came out at 0.3 to 1.9 times their measured conductivities.", "In its harmonic spectrum, by frozen waves, a mode at Γ or on the zone's boundary is too soft, beside the calculation's noise, to be sure of its frequency or that it's real."]}, "run_times": {"this_property": ["Drawing of randomly displaced supercells: 3 s on 4 vCPUs (AMD EPYC).", "r²SCAN+U single point, 74 runs (spin-polarised): from 8 s (66 atoms, 4 k-points) to 53 s (110 atoms, 2×2×2 k-mesh) on 16 vCPUs (AMD EPYC), summing to 32 min.", "PBEsol+U single point (22 atoms, 45 k-points, spin-polarised): 19 s on 4 vCPUs (AMD EPYC).", "PBEsol+U single point (22 atoms, 144 k-points, spin-polarised): 16 s on 16 vCPUs (AMD EPYC).", "PBEsol+U relaxation (22 atoms, 45 k-points, spin-polarised, 6 steps): 16 s on 16 vCPUs (AMD EPYC).", "PBEsol+U single point with band energies, 3 runs (22 atoms, 144 k-points, spin-polarised): from 22 s (bands at 45 k-points) to 34 s (bands at 75 k-points) on 16 vCPUs (AMD EPYC), summing to 78 s.", "PBEsol+U DFPT permittivity and Born charges with their ground state (22 atoms, 75 k-points, further k-points of its own for the field's response, spin-polarised): 48 s on 16 vCPUs (AMD EPYC).", "phono3py, harmonic phonons, after a fit of force constants to given forces (11 atoms, 770 q-points): 2.9 min on 16 vCPUs (AMD EPYC).", "phono3py, phonon Boltzmann transport by relaxation times with three-phonon scattering, after a fit of force constants to given forces (11 atoms, 770 q-points): 5.4 min on 16 vCPUs (AMD EPYC).", "Together these used 11 vCPU-hours."]}}